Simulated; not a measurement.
{"formula": "Au11Bi3", "space_group": "Immm", "property": "Mössbauer parameters", "of": {"nucleus": "197Au"}, "method": {"name": "r²SCAN", "program": "dft", "known_error": "Those of linear gold(I) were 11 to 38% too small, and those of square-planar gold(III) up to 1.9 mm/s off, most of all where the measured one is near zero."}, "notes": ["Spin–orbit coupling is left out, which can move the gradients at and beside Au and Bi. In our tests it moved some heavy elements' by next to nothing, and Bi's in Bi₂Se₃ by over half.", "Where the asymmetry is near 1, the signs and Vzz's axis say little."], "caution": "Some of these results are doubtful; see the notes after them.", "structure": {"cell": {"a": 4.188, "b": 11.29, "c": 12.229}, "sites": [["Au", "2a", 0, 0, 0], ["Au", "4h", 0, 0.3342, 0.5], ["Au", "8l", 0, 0.1276, 0.3717], ["Au", "8l", 0, 0.2054, 0.1568], ["Bi", "2d", 0.5, 0, 0.5], ["Bi", "4j", 0.5, 0, 0.2042]], "relaxed_in": "r²SCAN", "starting_structure": "a calculated one from the Alexandria database"}, "values": {"sites": {"Au1": {"isomer_shift_mm_per_s": null, "quadrupole_splitting_mm_per_s": 1.59, "Vzz_1e21_V_per_m2": 13.6, "asymmetry": 0.81, "Vzz_axis": "along c"}, "Au2": {"isomer_shift_mm_per_s": null, "quadrupole_splitting_mm_per_s": -0.65, "Vzz_1e21_V_per_m2": -5.8, "asymmetry": 0.56, "Vzz_axis": "along a"}, "Au3": {"isomer_shift_mm_per_s": null, "quadrupole_splitting_mm_per_s": 0.83, "Vzz_1e21_V_per_m2": 6.91, "asymmetry": 0.93, "Vzz_axis": "along a"}, "Au4": {"isomer_shift_mm_per_s": null, "quadrupole_splitting_mm_per_s": 0.73, "Vzz_1e21_V_per_m2": 6.84, "asymmetry": 0.19, "Vzz_axis": "at 66° to its shortest bond (to Au)"}}}, "ground_state": {"method": "r²SCAN", "program": "dft", "energy_above_hull_meV_per_atom": 70, "magnetic_order": "none"}, "notes_on_the_results": {"notes": ["The parameters are for atoms at rest. Velocities are for the γ ray of 77.3 keV. The splitting has the sign of eQVzz, for the ground level's tabulated quadrupole moment Q of +547 mb (Stone, IAEA, INDC(NDS)-0833, 2021). A site's number counts its element's sites in the structure's order.", "At Au1 the isomer shift comes out as −0.08 mm/s.", "At Au2 the isomer shift comes out as +0.35 mm/s.", "At Au3 the isomer shift comes out as +1.35 mm/s.", "At Au4 the isomer shift comes out as +0.23 mm/s.", "At Au4, a coarser mesh of k-points changes the quadrupole splitting by 0.04 mm/s.", "By Löwdin's projections in the DFT code, Au1's d orbitals hold 9.77 electrons, and dxy + dx²−y² − (dxz + dyz)/2 − dz² is −0.01, with z along the axis of Vzz; Au3's d orbitals hold 9.73 electrons, and dxy + dx²−y² − (dxz + dyz)/2 − dz² is 0.00, with z along the axis of Vzz; Au4's d orbitals hold 9.76 electrons, and dxy + dx²−y² − (dxz + dyz)/2 − dz² is +0.01, with z along the axis of Vzz. These counts move charge from anions to cations, so they compare only between sites with like neighbours, and to about 0.03 electron. A positive imbalance makes Vzz more positive, but uneven p orbitals, which aren't counted, often outweigh it.", "The isomer shift is against a source in Pt, from the density at the nucleus by a straight line that is fitted to the measured shifts of 12 sites. It misses those by nearly a fifth of their range, so the shift isn't given as a value."]}, "run_times": {"this_property": ["r²SCAN single point with electric field gradients (14 atoms, 648 k-points): 92 s on 4 vCPUs (Intel Xeon).", "r²SCAN single point with electric field gradients on a coarser k-mesh as a check (14 atoms, 288 k-points): 77 s on 4 vCPUs (Intel Xeon).", "r²SCAN single point (14 atoms, 288 k-points): 19 s on 16 vCPUs (Intel Xeon).", "Together these used 16 vCPU-minutes."]}}